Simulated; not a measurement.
{"formula": "Nb2PtSe7", "space_group": "C2/m", "property": "relaxed structure and formation energy", "method": {"name": "r²SCAN+rVV10", "program": "dft", "known_error": "On layered crystals in our tests, it missed measured formation enthalpies by 0.08 eV per atom and volumes by 1.9% on average. Its competing phases and elements may have used any of our builds. Put on one zero, their energies agreed within 0.13 meV per atom in nine of ten, but about one magnetic run in fifty ended in another state."}, "notes": ["The values with spin–orbit coupling rest on a further run, with no atom moved. All the others leave it out.", "The hull is built from a list of measured and predicted phases of these elements, in the same method. Most of those were relaxed by a learned potential and then loosely by DFT, which in a few left the potential's cell as it was.", "In our tests the cohesive energies of 22 transition metals missed by 0.4 eV per atom on average, and a compound carries its elements' errors in proportion.", "The states at the Fermi level are averaged over about 0.1 eV.", "A label such as Nb1 counts that element's sites, in the structure's order.", "The formation energy is relative to fcc Pt, bcc Nb and trigonal Se."], "values": {"formation_energy_eV_per_atom": -0.738, "energy_above_hull_meV_per_atom": 18, "cohesive_energy_eV_per_atom": 4.6, "band_gap_eV": 0.0, "states_at_fermi_level_per_eV_per_atom": 0.11, "unenhanced_sommerfeld_coefficient_mJ_per_K2_per_mol_of_atoms": 0.27, "density_g_per_cm3": 6.98, "volume_Å3_per_atom": 22.23, "magnetic_order": "none", "formation_energy_with_spin_orbit_eV_per_atom": -0.734, "band_gap_with_spin_orbit_eV": 0.0, "states_at_fermi_level_with_spin_orbit_per_eV_per_atom": 0.12, "dimensions_of_bonding": 2, "is_polar": false, "nearest_neighbours_Å": {"Nb–Se": 2.5, "Pt–Se": 2.5, "Se–Se": 2.61}, "neighbours": {"Pt": "6 Se at 2.50 to 2.71 Å and 2 Nb at 3.03 Å [PtSe₆ octahedron, angles 78 to 106°]", "Nb1": "6 Se at 2.50 to 2.73 Å and 2 Pt at 3.03 Å [NbSe₆ octahedron, angles 81 to 108°]", "Nb2": "8 Se at 2.63 to 2.77 Å", "Se1": "1 Se at 2.61 Å and 2 Nb at 2.63 Å", "Se2": "1 Se at 2.61 Å, 2 Nb at 2.63 Å and 1 Pt at 2.71 Å", "Se3": "3 Nb (2 at 2.63 and 1 at 2.73 Å)", "Se4": "2 Pt at 2.50 Å (90° apart), 1 Nb at 2.77 Å and 2 Se at 3.13 Å", "Se5": "3 Nb (2 at 2.66 and 1 at 2.76 Å) and 2 Se at 3.13 Å", "Se6": "2 Nb at 2.57 Å and 1 Pt at 2.59 Å", "Se7": "1 Nb at 2.50 Å and 2 Pt at 2.52 Å"}, "shortest_distances_of_other_pairs_Å": {"Pt–Pt": 3.55, "Nb–Nb": 3.55}, "lowest_mixture_of_other_formulas": [{"formula": "PtNb8Se20", "space_group": "C2/m", "share_of_atoms": 0.483, "formation_energy_eV_per_atom": -0.894, "structure_is_from": "the Materials Project"}, {"formula": "NbSe3", "space_group": "P2_1/m", "share_of_atoms": 0.267, "formation_energy_eV_per_atom": -0.801, "structure_is_from": "the Materials Project"}, {"formula": "PtSe2", "space_group": "P-3m1", "share_of_atoms": 0.25, "formation_energy_eV_per_atom": -0.443, "structure_is_from": "the Materials Project"}], "energy_above_that_mixture_meV_per_atom": 18}, "structure": {"cell": {"a": 14.098, "b": 3.55, "c": 18.803, "beta": 109.12}, "sites": [["Pt", "4i", 0.1872, 0, 0.2085], ["Nb", "4i", 0.2706, 0, 0.9083], ["Nb", "4i", 0.35, 0, 0.6015], ["Se", "4i", 0.0235, 0, 0.4189], ["Se", "4i", 0.0654, 0, 0.2938], ["Se", "4i", 0.14, 0, 0.988], ["Se", "4i", 0.2358, 0, 0.6963], ["Se", "4i", 0.2981, 0, 0.4467], ["Se", "4i", 0.3486, 0, 0.1716], ["Se", "4i", 0.4255, 0, 0.8714]], "relaxed_in": "r²SCAN+rVV10", "before_relaxation": {"source": "a calculated one from the Open Quantum Materials Database", "space_group": "C2/m", "cell": {"a": 14.564, "b": 3.554, "c": 18.91, "beta": 108.74}, "sites": [["Pt", "4i", 0.1896, 0, 0.2089], ["Nb", "4i", 0.2695, 0, 0.908], ["Nb", "4i", 0.3485, 0, 0.6008], ["Se", "4i", 0.0281, 0, 0.4199], ["Se", "4i", 0.0701, 0, 0.2943], ["Se", "4i", 0.143, 0, 0.9876], ["Se", "4i", 0.2365, 0, 0.6948], ["Se", "4i", 0.2963, 0, 0.4462], ["Se", "4i", 0.3473, 0, 0.1721], ["Se", "4i", 0.4211, 0, 0.8709]]}}, "notes_on_the_results": {"notes": ["DFT reaches this structure both by itself and after a learned potential has taken the relaxation's first steps. No distortion of lower symmetry was looked for, except any that an order of spins or orbitals brings, so the crystal may be unstable against one.", "Through its 6 Se, Pt shares edges with 2 Pt and 4 Nb. Through its 6 Se, Nb1 shares edges with 2 Pt and 4 Nb. Through its 8 Se, Nb2 shares faces with 2 Nb, and edges with 2 Pt and 2 Nb.", "The strongest bonds, judged by their lengths, form layers, and the shortest contact between those is Se–Se at 3.33 Å.", "An estimate puts this formula's other structure higher. It rests on a stored DFT result in the DFT code's r²SCAN+D4, shifted by a fit to the scale of the DFT code's r²SCAN+rVV10. Only the shift depends on a structure that a learned potential relaxed.", "No lower state came from starting with parallel or opposed spins.", "It has no gap, as the valence and conduction bands overlap, by at least 0.32 eV.", "With spin–orbit coupling it has no gap, as the valence and conduction bands overlap by at least 0.30 eV. Without it there is none, as they overlap by at least 0.32 eV. The two overlaps come from different k-points, so a change in them needn't all be the coupling's."]}, "run_times": {"relaxation_and_ground_state": ["The learned potential PET-MAD, first guess at the structure, which DFT may not use (20 atoms): 14 s on 4 vCPUs (AMD EPYC).", "r²SCAN+rVV10 single point, 9 runs: from 15 s (20 atoms, 96 k-points, light settings) to 4.0 min (40 atoms, 48 k-points, spin-polarised, light settings) on 4 vCPUs, summing to 13 min.", "r²SCAN+rVV10 single point (20 atoms, 90 k-points, spin-polarised, light settings): 3 s on one H100 GPU.", "r²SCAN+rVV10 single point, 3 runs (spin-polarised, light settings): from 33 s (20 atoms, 90 k-points) to 2.5 min (40 atoms, 48 k-points) on 16 vCPUs (Intel Xeon), summing to 4.6 min.", "r²SCAN+rVV10 relaxation, 2 runs (20 atoms): 16 s (40 k-points, 6 steps) and 65 s (96 k-points, 10 steps) on 16 vCPUs (Intel Xeon).", "r²SCAN+rVV10 relaxation (20 atoms, 40 k-points, 6 steps): 32 s on 4 vCPUs (Intel Xeon 6975P-C).", "r²SCAN+rVV10 relaxation (20 atoms, 216 k-points, 4 steps): 4 s on one H100 GPU.", "r²SCAN+rVV10 single point with band energies, 2 runs (20 atoms, 144 k-points): 22 s (bands at 26 k-points) and 25 s (bands at 152 k-points) on 16 vCPUs.", "r²SCAN+rVV10 single point with band energies (20 atoms, 144 k-points, bands at 24 k-points): 4 s on one H100 GPU.", "r²SCAN+rVV10 single point with density of states (20 atoms, 48 k-points, 384-point k-mesh for the density of states): 85 s on 16 vCPUs (Intel Xeon).", "r²SCAN+rVV10+SOC single point with density of states (20 atoms, 48 k-points, 384-point k-mesh for the density of states): 66 s on 16 vCPUs (AMD EPYC).", "r²SCAN+rVV10+SOC single point with band energies (20 atoms, 48 k-points, bands at 12 k-points): 4 s on one H100 GPU.", "Together these used 3.3 vCPU-hours and 15 s of an H100."]}}